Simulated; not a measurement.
{"formula": "SrGa2As2", "space_group": "P2/m", "property": "point defect", "of": {"defect": "C on As's site", "site": ["As", "2n", 0.244, 0.5, 0.0236]}, "method": {"name": "HSE06 supercell at one k-point, with the atoms held where r²SCAN left them after a search in PBEsol, and corrected for its size", "program": "VASP 6.6.1, with our DFT code for the band gap and the permittivities, and pydefect 0.10.1 for the correction"}, "notes": ["Only the nearest neighbours are listed, so longer bonds may be left out.", "A shallow level's depth isn't the hybrid's own, since the model takes its mass and permittivity from the study in r²SCAN."], "structure": {"cell": {"a": 9.621, "b": 4.056, "c": 12.559, "beta": 95.84}, "sites": [["Sr", "1a", 0, 0, 0], ["Sr", "1g", 0.5, 0, 0.5], ["Sr", "2n", 0.2011, 0.5, 0.2758], ["Ga", "2m", 0.1077, 0, 0.5633], ["Ga", "2m", 0.4, 0, 0.0533], ["Ga", "2n", 0.196, 0.5, 0.8238], ["Ga", "2n", 0.3932, 0.5, 0.7198], ["As", "2m", 0.0522, 0, 0.7576], ["As", "2m", 0.4504, 0, 0.2536], ["As", "2n", 0.244, 0.5, 0.0236], ["As", "2n", 0.2594, 0.5, 0.5343]], "relaxed_in": "r²SCAN", "starting_structure": "a calculated one from the Materials Project"}, "values": {"host_band_gap_eV": 0.83, "stable_charges": [0, -1], "transition_levels": [{"charges": "0/-1", "above_valence_band_eV": 0.01, "below_conduction_band_eV": 0.81, "kind": "shallow acceptor"}]}, "ground_state": {"method": "r²SCAN", "program": "our DFT code", "energy_above_hull_meV_per_atom": 0, "magnetic_order": "none"}, "notes_on_the_results": {"notes": ["Charges from +1 to −1 were calculated, in a supercell of 60 atoms whose images lie 9.6 Å apart. There, at one mean-value k-point, away from Γ, VASP relaxed eleven defect structures with PBEsol, and then, with r²SCAN, the best at each charge that the defect held. A relaxation stops, often at its first step in the second functional, once it is predicted to gain under 4 meV more in the first or 8 meV in the second, and that gain is counted. One that runs out of steps may have up to 50 meV left. The size correction (after Kumagai and Oba) uses a static permittivity of 16.7 to 18.6 by axis. Of three sites it is on the one that is lowest at a charge of −1, by 0.07 and 0.25 eV in PBEsol. Its other charges were started only there, and on another site its levels may differ. Of the four sites that As has, only three were calculated.", "VASP then ran HSE06 on two of the defect's structures and on the perfect cell, with the atoms held. Those are the states that were stable in r²SCAN or might become so, and the hybrid hasn't tested any other charge. The valence-band top is the perfect cell's highest level, moved by r²SCAN's step from its k-point to the true top, and the gap of 0.8 eV is HSE06's by our DFT code.", "As the Fermi level rises through the gap, the defect's charge goes from 0 to −1. (0/−1) is shallow: no deeper state of its hole was found, and a hydrogen-like model with a calculated band mass of 0.34 free-electron masses binds it by roughly 0.015 eV. No positive state was found to be stable in the gap.", "Counting from the valence-band top, the study from r²SCAN's energies, in the same gap, has (0/−1) shallow, about 0.015 eV from the valence-band top by a hydrogen-like model.", "At a charge of −1, it has 3 Ga at 2.09 to 2.13 Å, where As had 3 Ga at 2.52 Å.", "The remaining notes are on the crystal's structure and ground state.", "At its size, the gap in r²SCAN is typically 20 to 40% too narrow, by our tests, and can be under half the real one."], "on_the_method": {"known_error": "Only two deep acceptors' levels were checked, which were 0.06 and 0.13 eV deeper than measured."}}, "run_times": {"this_property": ["Our DFT code, r²SCAN single point (20 atoms, 24 k-points): 19 s on 4 vCPUs (Intel Xeon 6975P-C).", "Our DFT code, HSE06 single point with band energies (20 atoms, 36 k-points, bands at 2 k-points): 31 min on 32 vCPUs (AMD EPYC).", "Our DFT code, r²SCAN single point with band energies (20 atoms, 48 k-points, bands at 4 k-points): 12 s on 16 vCPUs (AMD EPYC).", "Our DFT code, r²SCAN DFPT Γ-point phonons, permittivity and Born charges with their ground state (20 atoms, 84 k-points, further k-points of its own for the field's response): 9.8 min on 16 vCPUs (AMD EPYC).", "pydefect, finite-size charge corrections, 13 runs: 2 s each on 4 vCPUs (Intel Xeon), summing to 26 s.", "Its runs, timed or not, include those on the perfect crystal, and the semilocal search for the defect's structures."]}}